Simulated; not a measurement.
{"formula": "GaAl3N4", "space_group": "P-43m", "property": "point defect", "of": {"defect": "Ga on Al's site"}, "method": {"name": "r²SCAN supercell at one k-point, searched from several starting structures in PBEsol, corrected for its size, and set against HSE06's band edges", "program": "VASP 6.6.1, with our DFT code for the band edges and the permittivity, and pydefect 0.10.1 for the correction", "known_error": "This sort of defect wasn't checked systematically, but donors' levels deeper than 0.1 eV were 0.4 eV from measured ones on average, and anion vacancies' 0.6 eV; formation energies were 0.5 eV off for Schottky and Frenkel pairs, nearly all in halides, and a like calculation of neutral oxygen vacancies was 0.8 eV off."}, "notes": ["Charges from +2 to −2 were calculated, in a supercell of 72 atoms whose images lie 9.8 Å apart. There, at one mean-value k-point, away from Γ, VASP relaxed twelve defect structures with PBEsol, and then, with r²SCAN, the best at each charge that the defect held. A relaxation stops, often at its first step in the second functional, once it is predicted to gain under 4 meV more in the first or 8 meV in the second, and that gain is counted. One that runs out of steps may have up to 50 meV left. The size correction (after Kumagai and Oba) uses a static permittivity of 8.4.", "Aligned by the mean electrostatic potential, HSE06's valence-band top lies 0.65 eV below r²SCAN's, and its conduction-band bottom 0.01 eV below r²SCAN's, whose gap is 4.00 eV with the supercell's settings. Unless it is said below, a deep level stays put while those edges move, so its depth changes by that edge's shift.", "N₂ is taken as no richer than at 1000 K and 1 bar, and all else is at 0 K.", "An electron that might trap itself beside it wasn't sought. Only the nearest neighbours are listed, so longer bonds may be left out. HSE06 often makes so wide a gap too narrow, by a few tenths of an eV or, in the widest, by over 2 eV, so levels may lie further from one edge or both than is given, and one just inside the true gap may be missed. The edges' error also passes into the formation energies of charged states, and of those with a shallow or localised carrier.", "The remaining notes are on the crystal's structure and ground state.", "The gap in r²SCAN is typically 20 to 30% too narrow, by our tests."], "caution": "Some of these results are doubtful; see the notes after them.", "structure": {"cell": {"a": 4.401}, "sites": [["Ga", "1a", 0, 0, 0], ["Al", "3c", 0, 0.5, 0.5], ["N", "4e", 0.2555, 0.2555, 0.2555]], "relaxed_in": "r²SCAN", "starting_structure": "a calculated one from the Open Quantum Materials Database"}, "values": {"host_band_gap_eV": 4.63, "stable_charges": [0], "transition_levels": [], "formation_energy_with_fermi_level_at_valence_band_top_eV": {"0": 0.05}, "formation_energy_with_fermi_level_in_mid_gap_eV": 0.05, "growth_for_these_energies": {"favours_the_defect": "most", "chemical_potentials_from_elements_at_0_K_eV": {"Ga": 0.0, "Al": -1.96}, "in_equilibrium_with": ["the phases into which the crystal would decompose, in its place", "solid GaN from the Materials Project"]}}, "ground_state": {"method": "r²SCAN", "program": "our DFT code", "energy_above_hull_meV_per_atom": 20, "magnetic_order": "none"}, "notes_on_the_results": {"notes": ["The defect is neutral at every Fermi level, with no level in the gap.", "At a charge of 0, it has 4 N at 1.94 Å, where Al had 4 N at 1.89 Å.", "These energies put the crystal 20 meV per atom above its competing phases of other formulas, which is within the functional's error, so it is taken as level with them, which narrows the chemical potentials' range or fixes them.", "With the Fermi level at the valence-band top, the formation energy is 1.69 eV at a charge of +2. By these runs that charge is never stable, and in a larger cell the defect may not keep it.", "The remaining notes are on the crystal's structure and ground state.", "Another structure of this formula, one from Alexandria in space group Pmn2_1, lies 18 meV per atom below the crystal."]}, "run_times": {"this_property": ["Our DFT code, r²SCAN single point (8 atoms, 5×5×5 k-mesh): 5 s on 4 vCPUs (AMD EPYC).", "Our DFT code, HSE06 single point with band energies (8 atoms, 54 k-points, bands at 1 k-point): 8 s on 16 vCPUs (AMD EPYC).", "Our DFT code, r²SCAN single point with band energies (8 atoms, 256 k-points, bands at 4 k-points): 6 s on 4 vCPUs (AMD EPYC).", "Our DFT code, r²SCAN DFPT Γ-point phonons, permittivity and Born charges with their ground state (8 atoms, 5×5×5 k-mesh, further k-points of its own for the field's response): 20 s on 4 vCPUs (AMD EPYC).", "pydefect, finite-size charge corrections, 14 runs: 2 to 5 s each on 4 vCPUs (Intel Xeon), summing to 44 s.", "Its runs, timed or not, include those on the perfect crystal, and any on an element, but not those behind its hull of competing phases."]}}